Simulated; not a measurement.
{"formula": "SrBi4Fe4TiO15", "space_group": "Cm", "property": "electric field gradients and quadrupole couplings", "method": {"name": "r²SCAN+U (U = 2.5 eV on Fe and 1.4 eV on Ti)", "program": "dft", "known_error": "In our tests on 74 crystals, none a known magnet or with a U, 83 quadrupole couplings lay typically 10% from the measured ones, but small ones can be far off, and in four salts with nearly degenerate d orbitals Fe's Mössbauer splittings were mostly 1.6 to 3 times too large."}, "notes": ["The gradients are for atoms at rest. Vzz is the tensor's principal value of largest size. A coupling is the size of eQVzz/h, for the isotope's tabulated quadrupole moment Q (Stone, IAEA, INDC(NDS)-0833, 2021, and for Bi arXiv:2503.19488). A site's number counts its element's sites in the structure's order. The gradients are calculated with harder PAW data than usual, which can change the gradients at elements other than Bi by about a tenth.", "Spin–orbit coupling is left out, which can move the gradients at and beside Bi. In our tests it moved some heavy elements' by next to nothing, and Bi's in Bi₂Se₃ by over half.", "The gradients are those of the magnetic state, whose order, uneven filling of the orbitals or slight distortion can give a site a gradient or an asymmetry that the structure's symmetry forbids. Where it makes a site's atoms differ, the largest is given. An NQR line leaves out the hyperfine field of that order, which would split it.", "The remaining notes are on the crystal's structure and ground state.", "In our tests on oxides, the gap in r²SCAN with a U missed measured ones by 0.5 eV on average, and was about as often too wide as too narrow.", "With spin–orbit coupling a gap in r²SCAN+U is usually too narrow, so it needn't be nearer the real one than the gap without.", "r²SCAN+U can choose the wrong magnetic order, or give one to a crystal that really has none."], "caution": "Some of these results are doubtful; see the notes after them.", "structure": {"cell": {"a": 5.363, "b": 26.678, "c": 4.736, "beta": 92.77}, "sites": [["Sr", "2a", 0.0071, 0, -0.0858], ["Bi", "4b", 0.0333, 0.3996, 0.8565], ["Bi", "4b", 0.0328, 0.2009, 0.8597], ["Fe", "4b", -0.0173, 0.0988, 0.4375], ["Fe", "4b", 0.4782, 0.1998, 0.4329], ["Ti", "2a", 0.4802, 0, 0.441], ["O", "2a", 0.4925, 0, 0.0679], ["O", "4b", 0.2194, 0.152, 0.5638], ["O", "4b", 0.2226, 0.3514, 0.5663], ["O", "4b", 0.2288, 0.2502, 0.569], ["O", "4b", 0.2284, 0.4501, 0.5747], ["O", "4b", 0.2425, 0.05, 0.5405], ["O", "4b", 0.4342, 0.4023, 0.0481], ["O", "4b", 0.4435, 0.2011, 0.0427]], "relaxed_in": "r²SCAN+U (U = 2.5 eV on Fe and 1.4 eV on Ti)", "starting_structure": "a calculated one from the Materials Project"}, "values": {"sites": {"Sr": {"Vzz_1e21_V_per_m2": 4.74, "asymmetry": 0.31, "isotope": "87Sr", "quadrupole_coupling_size_MHz": 34.9, "highest_NQR_line_MHz": 5.77}, "Bi1": {"Vzz_1e21_V_per_m2": -50.1, "asymmetry": 0.09, "Vzz_axis": "at 35° to its shortest bond (to O)", "isotope": "209Bi", "quadrupole_coupling_size_MHz": 511, "highest_NQR_line_MHz": 85.2}, "Bi2": {"Vzz_1e21_V_per_m2": -46.4, "asymmetry": 0.04, "Vzz_axis": "at 37° to its shortest bond (to O)", "isotope": "209Bi", "quadrupole_coupling_size_MHz": 473, "highest_NQR_line_MHz": 78.9}, "Fe1": {"Vzz_1e21_V_per_m2": -3.0, "asymmetry": 0.64}, "Fe2": {"Vzz_1e21_V_per_m2": -3.1, "asymmetry": 0.43}, "Ti": {"Vzz_1e21_V_per_m2": 3.07, "asymmetry": 0.33, "isotope": "49Ti", "quadrupole_coupling_size_MHz": 18.3, "highest_NQR_line_MHz": 3.89}, "O1": {"Vzz_1e21_V_per_m2": -0.88, "asymmetry": 0.96, "isotope": "17O", "quadrupole_coupling_size_MHz": 0.545, "highest_NQR_line_MHz": 0.145}, "O2": {"Vzz_1e21_V_per_m2": -3.51, "asymmetry": 0.3, "isotope": "17O", "quadrupole_coupling_size_MHz": 2.17, "highest_NQR_line_MHz": 0.64}, "O3": {"Vzz_1e21_V_per_m2": -3.54, "asymmetry": 0.52, "isotope": "17O", "quadrupole_coupling_size_MHz": 2.19, "highest_NQR_line_MHz": 0.627}, "O4": {"Vzz_1e21_V_per_m2": -2.87, "asymmetry": 0.45, "isotope": "17O", "quadrupole_coupling_size_MHz": 1.78, "highest_NQR_line_MHz": 0.515}, "O5": {"Vzz_1e21_V_per_m2": -5.32, "asymmetry": 0.45, "isotope": "17O", "quadrupole_coupling_size_MHz": 3.3, "highest_NQR_line_MHz": 0.953}, "O6": {"Vzz_1e21_V_per_m2": -3.72, "asymmetry": 0.51, "isotope": "17O", "quadrupole_coupling_size_MHz": 2.31, "highest_NQR_line_MHz": 0.661}, "O7": {"Vzz_1e21_V_per_m2": 3.1, "asymmetry": 0.48, "isotope": "17O", "quadrupole_coupling_size_MHz": 1.92, "highest_NQR_line_MHz": 0.553}, "O8": {"Vzz_1e21_V_per_m2": 2.17, "asymmetry": 0.13, "isotope": "17O", "quadrupole_coupling_size_MHz": 1.34, "highest_NQR_line_MHz": 0.401}}}, "ground_state": {"method": "r²SCAN+U", "program": "dft", "energy_above_hull_meV_per_atom": 23, "magnetic_order": "antiferromagnetic"}, "notes_on_the_results": {"notes": ["By Löwdin's projections, Bi1's p orbital along the axis of Vzz holds 0.64 electrons, and the two across it 0.52 each on average; Bi2's p orbital along the axis of Vzz holds 0.64 electrons, and the two across it 0.53 each on average. These counts move charge from anions to cations, so they compare only between sites with like neighbours, and to about 0.03 electron. In our tests an imbalance of under 0.2 electron followed the gradient poorly.", "Where the asymmetry is near 1, Vzz's sign and axis say little.", "The remaining notes are on the crystal's structure and ground state.", "The crystal's relaxation moved far from the starting structure."]}, "run_times": {"this_property": ["r²SCAN+U single point with electric field gradients (25 atoms, 120 k-points, spin-polarised, 800 eV cutoff): 3.9 min on 16 vCPUs (AMD EPYC).", "r²SCAN+U single point (25 atoms, 120 k-points, spin-polarised): 2.0 min on 16 vCPUs (AMD EPYC).", "Together these used 93 vCPU-minutes."]}}